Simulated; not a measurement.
{"formula": "Ba2CuAu3Sn4", "space_group": "P-4m2", "property": "orbital make-up of the electronic states", "method": {"name": "r²SCAN, with Löwdin's projections of the states", "program": "our DFT code", "known_error": "In our tests on 61 crystals, our DFT code and VASP agreed within 0.05 eV on a centre and 1 point on a share nine times in ten, but another choice of orbitals often changes a share by 10 to 60% of itself, and typically moves a centre by 0.1 eV, or by 0.3 for an early metal's d and 0.7 for a metal's p."}, "notes": ["Our DFT code projects the states on free atoms' orbitals, made orthogonal by Löwdin's method, and our own script averages over energy, so counts and shares are approximate.", "A shell's centre is the mean energy of the middle 80% of its filled states, over all its element's atoms, and its marks are the means around their 10% and 90% points. Its count includes its share of the bonds, so a formally empty shell has one too.", "Energies are from the Fermi level, and states are counted down to −12 eV, or −17 for Ba 5p, Sn 5s and Sn 5p. A shell may have gaps between its marks, so its centre is a mean and needn't be a level. Weight in a distant band can pull a mark far out, and the centre too.", "Densities of states are of both spins, and are converged to about 5%, except beside narrow peaks and in dips. Those at the Fermi level are averaged over about 0.1 eV, so beside a steep edge they take in its tail.", "The rest of the states lies in shells that aren't named, such as most elements' outer s, or in no orbital, as between the atoms. Most metals' empty p shells aren't projected on, so their neighbours' counts and shares take in part of that weight.", "The empty d shell of Ba is projected on for the shares, and not for the counts.", "The d shell of Ba is wide enough to take in part of the neighbours' states, so its weight at the Fermi level can be too high.", "These states are calculated without spin–orbit coupling, which would split Au 5d, Ba 5p and Sn 5p."], "values": {"filled_shells": {"Ba 5p": {"electrons_per_atom": 6.0, "centre_eV": -13.62, "lower_mark_eV": -13.7, "upper_mark_eV": -13.1}, "Cu 3d": {"electrons_per_atom": 9.8, "centre_eV": -2.79, "lower_mark_eV": -3.2, "upper_mark_eV": -2.1}, "Au 5d": {"electrons_per_atom": 9.7, "centre_eV": -4.92, "lower_mark_eV": -5.8, "upper_mark_eV": -3.6}, "Sn 5s": {"electrons_per_atom": 1.6, "centre_eV": -7.23, "lower_mark_eV": -9.4, "upper_mark_eV": -2.2}, "Sn 5p": {"electrons_per_atom": 3.2, "centre_eV": -2.72, "lower_mark_eV": -6.4, "upper_mark_eV": -0.4}}, "states_at_the_fermi_level_per_eV_per_atom": 0.4, "mean_states_per_eV_per_atom_in_ranges_from_the_fermi_level": {"−1.5 to 0 eV": 0.5, "−0.3 to 0 eV": 0.45, "0 to 0.3 eV": 0.4, "0 to 1.5 eV": 0.32}, "shares_at_the_fermi_level_percent": {"Sn 5p": 51, "Ba 5d": 21, "Au 5d": 8, "Sn 5s": 6, "Cu 3d": 3, "the rest": 10}, "states_at_the_fermi_level_per_eV_per_atom_of_its_element": {"Ba 5d": 0.42, "Cu 3d": 0.13, "Au 5d": 0.1, "Sn 5s": 0.064, "Sn 5p": 0.51}}, "structure": {"cell": {"a": 4.772, "c": 11.287}, "sites": [["Ba", "2g", 0, 0.5, 0.2407], ["Cu", "1a", 0, 0, 0], ["Au", "1b", 0.5, 0.5, 0], ["Au", "2g", 0, 0.5, 0.6354], ["Sn", "1c", 0.5, 0.5, 0.5], ["Sn", "1d", 0, 0, 0.5], ["Sn", "2g", 0, 0.5, 0.8811]], "relaxed_in": "r²SCAN", "starting_structure": "a calculated one from the Alexandria database"}, "ground_state": {"method": "r²SCAN", "program": "our DFT code", "energy_above_hull_meV_per_atom": 23, "magnetic_order": "none"}, "notes_on_the_results": {"notes": ["Within 1.5 eV of the Fermi level the density of states, per eV and atom and averaged over about 0.1 eV, is highest (0.58) at −0.85 eV. Within 1.5 eV of the Fermi level it is lowest (0.22) at +1.00 eV."]}, "run_times": {"this_property": ["Our DFT code, r²SCAN single point with density of states, 2 runs (10 atoms, 256 k-points, 1,176-point k-mesh for the density of states): 45 to 50 s each on 16 vCPUs (AMD EPYC).", "Of these, the runs added for the analysis of the shells (methods run: r²SCAN) used 12 vCPU-minutes.", "Of these, the runs added for the analysis of the Fermi level (methods run: r²SCAN) used 13 vCPU-minutes.", "A calculation may also rest on runs that weren't added for it."]}}